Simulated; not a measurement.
{"formula": "Bi3InS6", "space_group": "Cmc2_1", "property": "lattice thermal conductivity", "of": {"temperature_K": 600}, "method": {"name": "the phonons' Boltzmann equation with three-phonon, four-phonon and isotope scattering, and wave-like tunnelling between branches, on forces from r²SCAN+rVV10", "program": "The DFT code, phono3py 4.13 and FourPhonon 1.3, with our own scripts for the force constants", "known_error": "In our tests near 300 K, some in PBEsol, crystals that were too anharmonic for this method or had imaginary modes came out at 0.3 to 4 times the measured value."}, "notes": ["The crystal is taken as perfectly ordered, and any mixing of its elements on one kind of site, as in a solid solution, would usually lower the conductivity, and greatly if their masses differ widely.", "An element's sites are numbered in the order in which the structure lists them.", "Wavevectors q are in the reciprocal axes of the conventional cell.", "The vibrations are calculated without spin–orbit coupling, which can shift them with such heavy atoms.", "The remaining notes are on the crystal's structure and ground state.", "Without spin–orbit coupling, the gap in r²SCAN+rVV10 of a compound of Pb, Bi or Po can be far wider than the real one, as it is in PbTe and Bi₂Te₃.", "With spin–orbit coupling a gap in r²SCAN+rVV10 is usually too narrow, so it needn't be nearer the real one than the gap without."], "caution": "Some of these results are doubtful; see the notes after them.", "structure": {"cell": {"a": 11.064, "b": 13.673, "c": 6.662}, "sites": [["Bi", "4a", 0, 0.0997, 0], ["Bi", "8b", 0.1879, 0.3968, 0.0693], ["In", "4a", 0, 0.3024, 0.6058], ["S", "4a", 0, 0.2775, 0.2459], ["S", "4a", 0, 0.4632, 0.7747], ["S", "8b", 0.1617, 0.03, 0.2828], ["S", "8b", 0.1707, 0.2299, 0.7981]], "relaxed_in": "r²SCAN+rVV10", "starting_structure": "a calculated one from the Alexandria database"}, "values": {"conductivity_W_per_m_K": null}, "ground_state": {"method": "r²SCAN+rVV10", "program": "dft", "energy_above_hull_meV_per_atom": 61, "magnetic_order": "none"}, "notes_on_the_results": {"notes": ["The conductivity isn't settled, since at 600 K the calculated widths of its phonons are on average 27.5% of their frequencies, counting none as over 100%, and we trust this perturbation theory only up to 8%. Without four-phonon scattering, whose calculated rates are unsure once they are so high, the mean width would be 16.0%. The fitted force constants give no imaginary phonon.", "The solution itself came to 0.43 W/(m K), as a mean over directions. That and the figures below may be far off, and count as no values. In our tests, crystals that were too anharmonic mostly came out at 0.4 to 0.9 times their measured conductivities, but CuI at 4 times. The force constants were fitted to the forces in 70 randomly displaced supercells, with Born charges found by perturbation theory with r²SCAN.", "By direction, the solution came to 0.43 W/(m K) along a, 0.39 along b and 0.46 along c.", "The heat capacity is 1.62 MJ/(m³ K). In displacements as large as classical thermal motion's, the cubic forces are 29% of the harmonic ones. The strongest bonds set that figure, which says little of a loosely held atom. Over all the modes, most of which carry little heat, the phonons' widths are on average 27.5% of their frequencies, and would be 16.0% without four-phonon scattering. Four-phonon collisions make 39% of the scattering of those that carry the heat.", "Half of the heat is carried by phonons below 48 cm⁻¹, and nine tenths below 183, in a spectrum that reaches 346. Half is carried by free paths of over 0.38 nm, in modes that hold 3.4% of the heat capacity. Half is carried by phonons that are faster than 1.1 km/s, and half by those that live longer than 0.39 ps. These medians follow whichever modes still carry the heat, so more scattering can raise them.", "By frequency, in steps of 50 cm⁻¹ from zero, the shares of the heat are 51, 24, 11, 5, 3 and 4%, with 2% above 300. By branch, counted from the lowest at each wavevector, the first 6 carry 14, 20, 5, 4, 2 and 1%, and the other 54 together 54%.", "These are the 8 modes with the largest shares of the heat on this mesh of 270 wavevectors, each with its number of equivalent wavevectors, its frequency, speed and lifetime, and their joint share: branch 2 at q = (1/5, 0, 1/9), ×4, 16 cm⁻¹, 1.8 km/s, 3.1 ps, 2.8%; branch 2 at q = (1/5, 0, 0), ×2, 11 cm⁻¹, 1.8 km/s, 5.7 ps, 2.8%; branch 1 at q = (0, 0, 1/9), ×2, 10 cm⁻¹, 1.7 km/s, 5.3 ps, 2.2%; branch 2 at q = (0, 0, 1/9), ×2, 10 cm⁻¹, 1.7 km/s, 5.4 ps, 2.2%; branch 1 at q = (1/5, 0, 1/9), ×4, 14 cm⁻¹, 1.6 km/s, 3.0 ps, 2.0%; branch 2 at q = (1/5, 1/3, 0), ×4, 20 cm⁻¹, 1.9 km/s, 1.7 ps, 2.0%; branch 1 at q = (1/5, 0, 0), ×2, 10 cm⁻¹, 1.6 km/s, 4.8 ps, 1.9%; branch 3 at q = (0, 0, 1/9), ×2, 23 cm⁻¹, 4.1 km/s, 0.77 ps, 1.8%. The modes nearest Γ also stand for the longer waves that the mesh misses, so their shares, and those of the lowest frequencies, depend on the mesh. The four-phonon rates are sampled at random, so the lifetime and share of a mode that is scattered mostly that way can be far off.", "It would be 14% higher without four-phonon scattering, the same with one isotope of each element, and the same by relaxation times, which treat every collision as resisting the flow. Tunnelling between modes gives 85% of it, or 0.36 W/(m K), which is left out of the shares of the heat above. In grains of 100 nm, whose walls scatter every phonon, it is 0.42 W/(m K), or 98% as much. That includes 0.36 W/(m K) of tunnelling, which was calculated again with the walls' scattering added to the modes' widths. Of the heat in those grains, tunnelling aside, half is carried below 50 cm⁻¹ and nine tenths below 184, and the lowest three branches carry 38%. With tunnelling, the conductivity within such a grain is 0.43 W/(m K) along a, 0.39 along b and 0.45 along c. Tunnelling isn't calculated again for the mean values without four-phonon scattering and with one isotope of each element, but is held at 0.36 W/(m K).", "By the fitted force constants, the lowest optical mode at Γ is 25 cm⁻¹, with 96% of its kinetic energy on Bi (96% on Bi2); and the lowest mode of the waves that double the cell, at q = (1, 0, 1/2), is 16 cm⁻¹, with 91% of its kinetic energy on Bi (90% on Bi2). Under 40 cm⁻¹ the fit can be off by tens of cm⁻¹, and can hide a weak instability. A mode can be low because its atoms are heavy, so these shares needn't show which atom is held most loosely.", "At 600 K its phonons are strongly damped. Heat then also shifts their frequencies, which is left out, and can change the value by a third or more.", "A separate calculation of its harmonic spectrum, by frozen waves, found no imaginary mode at its own wavevectors."]}, "run_times": {"this_property": ["Drawing of randomly displaced supercells: 2 s on 4 vCPUs (AMD EPYC).", "r²SCAN+rVV10 single point, 74 runs: from 10 s (80 atoms, 4 k-points) to 49 s (100 atoms, 9 k-points) on 16 vCPUs, summing to 27 min.", "r²SCAN DFPT permittivity and Born charges with their ground state (20 atoms, 32 k-points, further k-points of its own for the field's response): 59 s on 16 vCPUs (AMD EPYC).", "phono3py and FourPhonon, phonon Boltzmann transport with three-phonon scattering and randomly sampled four-phonon processes, after a fit of force constants to given forces (20 atoms, 270 three-phonon q-points): 8.6 min on 16 vCPUs (AMD EPYC).", "Together these used 9.7 vCPU-hours."]}}